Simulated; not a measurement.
{"formula": "Hf", "space_group": "P6_3/mmc", "property": "phonon spectrum", "method": {"name": "harmonic phonons by finite displacements in r²SCAN", "program": "The DFT code for the forces and phonopy 4.13 for the interpolation, with our own scripts for the force constants and sums", "known_error": "In our tests on crystals that r²SCAN makes metals without moments, the entropy at 298 K was typically 2% from the measured one and at worst 13% too low (13 crystals), the highest optical frequency at Γ, without any longitudinal shift, typically 4% and at worst 14% (14), and the zone's boundary wasn't tested."}, "notes": ["The force constants are from frozen waves at 8 distinct wavevectors, on a superlattice that is at least 12 Å across.", "The electrons are smeared by 0.15 eV, which weakens any anomaly that comes from the Fermi surface.", "The sums over the modes are given whether or not the crystal survives to each temperature, and leave out anharmonicity, thermal expansion and the electrons' part.", "The k-points can move a metal's low modes far: in our tests a denser mesh raised one by half in one metal, and made a large imaginary one real in another.", "An instability that the Fermi surface causes between the calculated wavevectors could be missed, as could a weak one to a uniform strain.", "The Debye temperature is that of a Debye spectrum with the same mean frequency, and can lie far from the usual one, which rests on the sound waves.", "The dispersion's lines are in the reciprocal axes of the conventional cell, and run from Γ up to the wave that doubles the primitive cell. A point with * is interpolated, which is least sure for the lowest branches, and can make a real mode imaginary.", "The values leave out spin–orbit coupling.", "The remaining notes are on the crystal's structure and ground state.", "A crystal with this formula and space group has been made, but this one began from another, predicted structure, and needn't have the same arrangement of atoms."], "structure": {"cell": {"a": 3.184, "c": 15.374}, "sites": [["Hf", "2b", 0, 0, 0.25], ["Hf", "4f", "1/3", "2/3", 0.083]], "relaxed_in": "r²SCAN", "starting_structure": "a calculated one from the Alexandria database"}, "values": {"has_imaginary_modes": false, "highest_frequency_cm-1": 133, "optical_frequencies_at_gamma_cm-1": [36, 36, 38, 38, 63, 63, 63, 63, 69, 69, 75, 78, 82, 106, 111], "frequencies_at_zone_boundary_cm-1": {"A": [20, 20, 20, 20, 41, 41, 52, 52, 52, 52, 69, 69, 69, 69, 93, 93, 103, 103], "M": [65, 66, 79, 82, 84, 92, 94, 96, 97, 103, 103, 104, 109, 111, 117, 122, 122, 132], "L": [70, 70, 72, 72, 92, 92, 94, 94, 100, 100, 106, 106, 110, 110, 117, 117, 128, 128]}, "dispersion_cm-1": {"(ζ, 0, 0)": {"ζ = 0": [0, 0, 0, 36, 36, 38, 38, 63, 63, 63, 63, 69, 69, 75, 78, 82, 106, 111], "ζ = 1/8*": [26, 27, 44, 51, 56, 57, 62, 69, 73, 79, 80, 82, 84, 90, 91, 92, 107, 116], "ζ = 1/4": [47, 49, 60, 69, 74, 81, 82, 92, 95, 97, 99, 100, 101, 107, 110, 113, 117, 127], "ζ = 3/8*": [61, 61, 74, 80, 80, 91, 93, 101, 103, 105, 105, 105, 107, 108, 115, 118, 124, 132], "ζ = 1/2": [65, 66, 79, 82, 84, 92, 94, 96, 97, 103, 103, 104, 109, 111, 117, 122, 122, 132]}, "(ζ, ζ, 0)": {"ζ = 0": [0, 0, 0, 36, 36, 38, 38, 63, 63, 63, 63, 69, 69, 75, 78, 82, 106, 111], "ζ = 1/6*": [47, 55, 77, 78, 82, 84, 86, 89, 101, 102, 103, 106, 109, 110, 113, 114, 122, 126], "ζ = 1/4": [50, 64, 80, 88, 95, 96, 100, 100, 104, 105, 108, 113, 116, 120, 121, 125, 128, 130], "ζ = 1/3*": [58, 58, 85, 85, 93, 94, 110, 111, 111, 112, 112, 113, 114, 117, 121, 121, 133, 133], "ζ = 1/2": [65, 66, 79, 82, 84, 92, 94, 96, 97, 103, 103, 104, 109, 111, 117, 122, 122, 132]}, "(0, 0, ζ)": {"ζ = 0": [0, 0, 0, 36, 36, 38, 38, 63, 63, 63, 63, 69, 69, 75, 78, 82, 106, 111], "ζ = 1/8*": [5, 5, 11, 33, 33, 41, 41, 61, 61, 65, 65, 68, 69, 69, 81, 86, 105, 111], "ζ = 1/4*": [11, 11, 21, 29, 29, 45, 45, 58, 58, 60, 67, 67, 69, 69, 84, 92, 102, 109], "ζ = 3/8*": [15, 15, 25, 25, 31, 49, 49, 51, 55, 55, 68, 68, 69, 69, 88, 98, 98, 107], "ζ = 1/2": [20, 20, 20, 20, 41, 41, 52, 52, 52, 52, 69, 69, 69, 69, 93, 93, 103, 103]}}, "density_of_states": {"bin_width_cm-1": 10, "percent_of_modes": [0, 0, 0, 1, 2, 6, 7, 7, 12, 15, 21, 16, 10, 2]}, "mean_frequency_cm-1": 94, "debye_temperature_of_the_mean_frequency_K": 181, "widest_gap_cm-1": 0, "zero_point_energy_meV_per_atom": 17.6, "vibrational_free_energy_meV_per_atom": {"50 K": 16, "100 K": 9, "200 K": -21, "298 K": -63, "600 K": -236, "1000 K": -526}, "vibrational_entropy_J_per_K_mol_atoms": {"50 K": 7.6, "100 K": 20.2, "200 K": 36.1, "298 K": 45.8, "600 K": 63.0, "1000 K": 75.7}, "isochoric_heat_capacity_J_per_K_mol_atoms": {"50 K": 14.0, "100 K": 21.3, "200 K": 24.0, "298 K": 24.5, "600 K": 24.8, "1000 K": 24.9}, "isochoric_specific_heat_at_298_K_J_per_g_K": 0.137, "mean_on_site_force_constant_N_per_m": {"Hf": 99}, "rms_displacement_along_one_axis_at_298_K_Å": {"Hf": 0.08}, "rms_displacement_along_one_axis_at_0_K_Å": {"Hf": 0.033}, "rms_displacement_by_axis_at_298_K_Å": {"Hf": {"c": 0.08, "perpendicular to c": 0.08}}}, "measured": ["Measured on Hf (phase not stated): Debye temperature 252 K (low temperature limit).", "Measured on Hf (phase not stated): Debye temperature 252 K (mostly from low-temperature calorimetry).", "Measured on Hf (hcp, P63/mmc): heat capacity 26.2 J/(mol K) (298 K).", "Measured on Hf (hcp, P63/mmc): heat capacity 26.3 J/(mol K) (298 to 373 K).", "Measured on Hf (α hexagonal): heat capacity 25.7 J/(mol K), or 25.7 J/(K·mol of atoms).", "Measured on Hf (hcp, P63/mmc): standard entropy 43.56 J/(mol K) (298.15 K).", "Measured on Hf (α hexagonal): standard entropy 43.6 J/(mol K).", "Measured on Hf (hcp, P63/mmc): standard entropy 43.56 J/(mol K), or 43.56 J/(K·mol of atoms) (298.15 K)."], "ground_state": {"method": "r²SCAN", "program": "dft", "energy_above_hull_meV_per_atom": 65, "magnetic_order": "none"}, "notes_on_the_results": {"notes": ["The zone's boundary is listed only where a wave doubles the cell. The softest mode there moves the atoms mostly perpendicular to c.", "The spectrum has no gap wider than 6 cm⁻¹.", "The remaining notes are on the crystal's structure and ground state.", "Another structure of this formula, a measured one (COD 1539076) in space group P6_3/mmc too but with its atoms arranged differently, lies 65 meV per atom below the crystal."]}, "run_times": {"this_property": ["r²SCAN single point (6 atoms, 1,024 k-points): 34 s on 4 vCPUs (Intel Xeon).", "r²SCAN single point, 25 runs: from 55 s (12 atoms, 512 k-points) to 8.0 min (24 atoms, 256 k-points) on 16 vCPUs, summing to 89 min.", "phonopy, phonon spectrum and thermal properties from given force constants (6 atoms): 1 s on 4 vCPUs (AMD EPYC).", "phonopy, phonon density of states from given force constants (6 atoms): 2 s on 4 vCPUs (AMD EPYC).", "phonopy, phonon dispersion from given force constants (6 atoms): 2 s on 4 vCPUs (AMD EPYC).", "Together these used 24 vCPU-hours."]}}